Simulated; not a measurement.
{"formula": "Li3Pu2TiS6", "space_group": "C2/m", "property": "relaxed structure and formation energy", "method": {"name": "r²SCAN", "program": "dft", "known_error": "On compounds of Pa to Cm in our tests, with or without rVV10, it missed over 50 measured formation enthalpies by 0.07 to 0.08 eV per atom and 147 volumes by 2.2% on average."}, "notes": ["A learned potential took the relaxation's first steps, and DFT finished it. No distortion of lower symmetry was looked for, except any that an order of spins or orbitals brings, so the crystal may be unstable against one.", "The hull is built from a list of measured and predicted phases of these elements, in the same method. Most of those were relaxed by a learned potential and then loosely by DFT, which in a few left the potential's cell as it was.", "In our tests the cohesive energies of 22 transition metals missed by 0.4 eV per atom on average, and a compound carries its elements' errors in proportion.", "In our tests the cohesive energies of Th to Cm missed by up to 1 eV per atom.", "The density takes Pu's mass number as 244.", "A label such as Li1 counts that element's sites, in the structure's order.", "Our list of phases has no other structure of this formula, so none was compared.", "A partly filled 5f shell has several states in r²SCAN, and a calculation can end in one that is up to 0.1 eV per atom above the lowest, with another gap and another ranking of the magnetic orders.", "The moments on plutonium are the spins alone, without the orbital moment, which opposes the spin and is usually as large or larger. The real moments on plutonium, and their order, may be quite different, or they may vanish. With five 5f electrons plutonium's real moment is about 1 μB at most, and with six it is zero, so a larger spin here doesn't mean a larger real moment.", "Plutonium has no stable isotope, so this crystal is radioactive.", "r²SCAN can choose the wrong magnetic order, or give one to a crystal that really has none."], "caution": "Some of these results are doubtful; see the notes after them.", "structure": {"cell": {"a": 6.654, "b": 11.736, "c": 6.498, "beta": 109.24}, "sites": [["Li", "2a", 0, 0, 0], ["Li", "4g", 0, 0.3534, 0], ["Pu", "4h", 0, 0.1674, 0.5], ["Ti", "2d", 0, 0.5, 0.5], ["S", "4i", 0.2646, 0, 0.7423], ["S", "8j", 0.2301, 0.3475, 0.7454]], "relaxed_in": "r²SCAN", "before_relaxation": {"source": "a calculated one from the Alexandria database", "left_out_as_compressed": true, "compared_with": "the relaxed cell, which is over 3% larger"}}, "values": {"formation_energy_eV_per_atom": -1.787, "energy_above_hull_meV_per_atom": 38, "cohesive_energy_eV_per_atom": 4.59, "band_gap_eV": 0.16, "gap_is_direct": false, "least_direct_gap_eV": 0.3, "density_g_per_cm3": 5.19, "volume_Å3_per_atom": 19.96, "magnetic_order": "ferromagnetic", "kind_of_order_is_decided_in_this_method": false, "net_moment_μB_per_formula_unit": 11.0, "dimensions_of_bonding": 3, "is_polar": false, "nearest_neighbours_Å": {"Li–S": 2.55, "Ti–S": 2.55, "Pu–S": 2.76}, "neighbours": {"Li1": "6 S (4 at 2.68 and 2 at 2.80 Å) [LiS₆ octahedron, angles 84 to 96°]", "Li2": "6 S (2 at 2.55, 2 at 2.60 and 2 at 3.09 Å) [LiS₆ octahedron, uneven bonds, angles 81 to 95°]", "Pu": "6 S (2 at 2.76, 2 at 2.77 and 2 at 2.78 Å) [PuS₆ octahedron, angles 81 to 95°]", "Ti": "6 S (4 at 2.55 and 2 at 2.56 Å) [TiS₆ octahedron]", "S1": "3 Li (2 at 2.55 and 1 at 2.80 Å), 1 Ti at 2.56 Å and 2 Pu at 2.76 Å", "S2": "1 Ti at 2.55 Å, 3 Li (1 at 2.60, 1 at 2.68 and 1 at 3.09 Å) and 2 Pu at 2.77 and 2.78 Å"}, "shortest_distances_of_other_pairs_Å": {"Li–Li": 3.44, "Li–Ti": 3.68, "Li–Pu": 3.8, "Pu–Pu": 3.85, "Pu–Ti": 3.86}, "lowest_mixture_of_other_formulas": [{"formula": "Pu2S3", "space_group": "Pnma", "share_of_atoms": 0.417, "formation_energy_eV_per_atom": -2.167, "structure_is_by_analogy": true}, {"formula": "LiTiS2", "space_group": "P-3m1", "share_of_atoms": 0.333, "formation_energy_eV_per_atom": -1.633, "structure_is_from": "the Materials Project"}, {"formula": "Li2S", "space_group": "Fm-3m", "share_of_atoms": 0.25, "formation_energy_eV_per_atom": -1.511, "structure_is_from": "the Materials Project"}], "energy_above_that_mixture_meV_per_atom": 38}, "notes_on_the_results": {"notes": ["Through its 6 S, each Li shares edges with 6 Li, 4 Pu and 2 Ti, and corners with 4 Pu and 2 Ti. Through its 6 S, Pu shares edges with 6 Li, 3 Pu and 3 Ti, and corners with 6 Li. Through its 6 S, Ti shares edges with 6 Li and 6 Pu, and corners with 6 Li.", "The formation energy is relative to bcc Li, distorted δ-Pu (not its usual form, antiferromagnetic in r²SCAN, unlike the real metal), ω-Ti (lower in r²SCAN than its usual form) and orthorhombic S₈.", "The magnetic order is undecided, since an order that lay near or below parallel spins in rougher runs has no final run on this structure.", "A distortion to a lower symmetry strains the crystal by up to 1.2% and shifts atoms by up to 0.07 Å, which is averaged out in the structure that is given. Before that averaging, Ti has 6 S at 2.50 to 2.60 Å; Pu has 6 S at 2.74 to 2.80 Å.", "The band gap is indirect, from Γ to the zone-boundary point k = (0, 1, 0). Both edges of the gap belong to the majority spin. The least direct gap within one spin lies at the zone-boundary point k = (0.5, 0.5, −0.5). r²SCAN puts the filled 5f levels of plutonium too high and the empty ones too low, so the real gap may be much wider than r²SCAN's. Here k is in the reciprocal axes of the conventional cell.", "Its bands and formation energy have no values with spin–orbit coupling, since the run with it ended with other moments than the run without, which may or may not be the coupling's doing. In r²SCAN their gaps are 0.45 eV with it and 0.16 eV without it, on their own k-mesh."]}, "run_times": {"relaxation_and_ground_state": ["The learned potential PET-OMat, first guess at the structure, which DFT may not use (12 atoms): 8 s on 4 vCPUs (AMD EPYC).", "r²SCAN single point (12 atoms, 36 k-points, spin-polarised): 97 s on 4 vCPUs (Intel Xeon).", "r²SCAN single point, 30 runs (spin-polarised): from 35 s (12 atoms, 135 k-points, light settings) to 22 min (48 atoms, 128 k-points) on 16 vCPUs, summing to 1.9 h.", "r²SCAN single point (48 atoms, 48 k-points, spin-polarised, light settings): 20 min on 32 vCPUs (Intel Xeon).", "r²SCAN relaxation, 6 runs (spin-polarised): from 3.2 min (12 atoms, 420 k-points, 2 steps) to 16 min (48 atoms, 24 k-points, 8 steps) on 16 vCPUs, summing to 46 min.", "r²SCAN relaxation, 2 runs (48 atoms, spin-polarised): 48 min (24 k-points, 11 steps) and 99 min (128 k-points, 2 steps) on 32 vCPUs.", "r²SCAN relaxation, with its SCF unconverged, 2 runs (48 atoms, spin-polarised): 6.8 min (24 k-points) and 46 min (128 k-points) on 16 vCPUs (Intel Xeon).", "r²SCAN single point with band energies, 4 runs (12 atoms, spin-polarised): from 39 s (4×4×4 k-mesh, bands at 17 k-points) to 2.3 min (180 k-points, bands at 52 k-points) on 16 vCPUs, summing to 6.4 min.", "r²SCAN+SOC single point with band energies, 2 runs (12 atoms, 4×4×4 k-mesh): 13 min (with a search for the band edges over many further k-points) and 15 min (bands at 17 k-points) on 16 vCPUs (Intel Xeon).", "Together these used 155 vCPU-hours."]}}